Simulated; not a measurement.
{"formula": "Au2O(SeO3)2", "space_group": "Pba2", "property": "point defect", "of": {"defect": "F on O's site", "site": ["O", "2a", 0, 0, 0.6879]}, "method": {"name": "r²SCAN+rVV10 supercell at one k-point, searched from several starting structures in PBEsol, corrected for its size, and set against HSE06's band edges", "program": "VASP 6.6.1, with our DFT code for the band edges and the permittivity, and pydefect 0.10.1 for the correction", "known_error": "Twenty donors' levels were 0.15 eV from measured ones on average, but the seven deeper than 0.1 eV were 0.4 off and the worst 1.4; formation energies were 0.5 eV off for Schottky and Frenkel pairs, nearly all in halides, and a like calculation of neutral oxygen vacancies was 0.8 eV off."}, "notes": ["Charges from +1 to −3 were calculated, in a supercell of 88 atoms whose images lie 10.5 Å apart. There, at one mean-value k-point, away from Γ, VASP relaxed 24 defect structures with PBEsol, and then, with r²SCAN+rVV10, the best at each charge that the defect held. A relaxation stops, often at its first step in the second functional, once it is predicted to gain under 4 meV more in the first or 8 meV in the second, and that gain is counted. One that runs out of steps may have up to 50 meV left. The size correction (after Kumagai and Oba) uses a static permittivity of 4.3 to 9.6 by axis. Of three sites it is on the one that is lowest at a charge of +1, by 0.40 and 0.43 eV in PBEsol. Its other charges were started only there, and on another site its levels may differ. Of the four sites that O has, only three were calculated.", "A charge more negative than −1 would be unusual for this defect, and isn't counted. Its last electrons may be trapped on the host's atoms beside it. Whether a charge more negative than −1 is stable isn't known, since that turns on an energy that this method can't give.", "The remaining notes are on the crystal's structure and ground state.", "In our tests on compounds of Rh, Ir, Pd, Pt or Au with oxygen or a halogen, the gap in r²SCAN+rVV10 was typically 30 to 50% narrower than HSE06's, which may itself be too wide."], "caution": "Some of these results are doubtful; see the notes after them.", "structure": {"cell": {"a": 6.911, "b": 11.419, "c": 3.977}, "sites": [["Au", "4c", 0.1927, 0.0645, 0], ["Se", "4c", 0.1059, 0.3271, 0.2644], ["O", "2a", 0, 0, 0.6879], ["O", "4c", 0.0324, 0.2107, 0.0148], ["O", "4c", 0.1223, 0.6247, 0.3614], ["O", "4c", 0.1587, 0.4173, 0.9298]], "relaxed_in": "r²SCAN+rVV10", "starting_structure": "a calculated one from the Materials Project"}, "values": {"host_band_gap_eV": 3.0, "stable_charges": [1, 0, -1], "further_charges_may_be_stable": true, "transition_levels": [{"charges": "+1/0", "above_valence_band_eV": 1.64, "below_conduction_band_eV": 1.36}, {"charges": "0/-1", "above_valence_band_eV": 2.38, "below_conduction_band_eV": 0.62}], "formation_energy_with_fermi_level_at_valence_band_top_eV": {"+1": -0.94, "0": 0.7, "-1": 3.07}, "formation_energy_with_fermi_level_in_mid_gap_eV": 0.56, "growth_for_these_energies": {"chemical_potentials_from_elements_at_0_K_eV": {"F": -1.9, "O": -0.29}, "in_equilibrium_with": ["elemental Au", "solid Au₂O₃ from the Materials Project", "solid Au₂(Se₂O₅)(SeO₃)₂ from the Materials Project", "solid SeOF₂ from the Materials Project"]}, "unpaired_electrons": {"+1": 0, "0": 1, "-1": 2}, "capture_of_a_carrier": {"charge_before": 0, "captures": "hole", "zero_phonon_line_eV": 1.64, "relaxation_energy_eV": 0.66, "mean_phonon_energy_meV": 49, "huang_rhys_factor": 13.5, "classical_barrier_to_nonradiative_capture_eV": 0.36, "emission_peak_if_radiative_eV": 0.98, "emission_width_at_300_K_eV": 0.49}}, "ground_state": {"method": "r²SCAN+rVV10", "program": "our DFT code", "energy_above_hull_meV_per_atom": 5, "magnetic_order": "none"}, "notes_on_the_results": {"notes": ["Aligned by the mean electrostatic potential, HSE06's valence-band top lies 0.88 eV below r²SCAN+rVV10's, and its conduction-band bottom 0.48 eV above r²SCAN+rVV10's, whose gap is 1.64 eV with the supercell's settings. These values leave out spin–orbit coupling, which widens the ground state's gap by 0.03 eV. Unless it is said below, a deep level stays put while those edges move, so its depth changes by that edge's shift.", "At a charge of +1, it has 2 Au at 2.07 Å, where O had 2 Au at 1.96 Å. At a charge of 0, with one unpaired electron and 53% of the atoms' spin on one Au, it has 2 Au at 2.01 to 2.31 Å, where O had 2 Au at 1.96 Å, and lies 0.3 Å off the site. At a charge of −1, with two unpaired electrons and 55% of the atoms' spin on two Au, it has 2 Au at 2.24 Å, where O had 2 Au at 1.96 Å, and lies 0.4 Å off the site. At a charge of −2, with one unpaired electron and 64% of the atoms' spin on two Au, it has 1 Se at 2.08 Å, 2 O at 2.47 to 2.50 Å and 1 Au at 2.69 Å, where O had 2 Au at 1.96 Å (of which 2 Au are now 2.80 to 3.41 Å away), and lies 2.0 Å off the site.", "By these energies the crystal can't form from O₂ at 1000 K and 1 bar (−1.10 eV for O), so, of the growths that its competing phases allow, the one that needs the least of that gas is taken, whether or not it is the best. These energies put the crystal 5 meV per atom above its competing phases of other formulas, which is within the functional's error, so it is taken as level with them, which narrows the chemical potentials' range or fixes them.", "At a charge of 0 the defect can capture a hole from the valence-band top, which frees 1.64 eV. The atoms then move, by 2.7 amu^½ Å in mass-weighted distance, and give 0.66 eV to phonons, so the emission peaks at 0.98 eV. Of that relaxation, 0.09 eV is the correction for the cell's size, mostly for the ions' polarisation beyond it. The motion and its forces are only those within the cell. By the forces that set off that motion, the phonons' mean energy is 49 meV, and so the Huang–Rhys factor is 13. That makes the band 0.43 eV wide at half its height in the cold, and 0.49 eV at 300 K. The two states' parabolas cross 0.36 eV up, which is the classical barrier to capture without light. Any error in HSE06's gap passes into these energies. Stiff modes rule the phonons' mean energy, so the Huang–Rhys factor is a lower bound. The hole is taken from its band's edge, though by this method it first traps itself in this crystal, by 0.26 eV, which would lower the zero-phonon line by as much. In our tests in GaN, this method's emission peaks were 0.15 to 0.9 eV too low.", "These numbers aren't settled, and are only for information. With the Fermi level at the valence-band top, the formation energy came out at 5.93 eV at a charge of −2 and 9.44 eV at −3. Counted from the valence-band top, the runs put the level (−1/−2) at 2.86 eV.", "With the Fermi level less than 0.94 eV above the valence-band top its energy is below zero, so it would form until it had pushed the Fermi level back.", "Each charge's spin was chosen at a k-point that splits degenerate levels, and in PBEsol unless another came close there, so a higher one may be the true one. At a charge of −2 it has moved so far that it is really an interstitial beside a vacancy. Only the nearest neighbours are listed, so longer bonds may be left out. HSE06 often makes so wide a gap too narrow, by a few tenths of an eV or, in the widest, by over 2 eV, so levels may lie further from one edge or both than is given, and one just inside the true gap may be missed. The edges' error also passes into the formation energies of charged states, and of those with a shallow or localised carrier."]}, "run_times": {"this_property": ["Our DFT code, r²SCAN single point, 2 runs (22 atoms): 20 s (30 k-points) and 49 s (120 k-points) on 4 vCPUs (AMD EPYC).", "Our DFT code, r²SCAN single point with band energies (22 atoms, 30 k-points, bands at 72 k-points): 19 s on 16 vCPUs (AMD EPYC).", "Our DFT code, r²SCAN single point with band energies, 3 runs (22 atoms): from 22 s (30 k-points, bands at 8 k-points) to 32 s (30 k-points, bands at 26 k-points) on 4 vCPUs (AMD EPYC), summing to 81 s.", "Our DFT code, HSE06 single point with band energies (22 atoms, 30 k-points, bands at 2 k-points): 1.9 min on 16 vCPUs (AMD EPYC).", "Our DFT code, r²SCAN DFPT Γ-point phonons, permittivity and Born charges with their ground state (22 atoms, 48 k-points, further k-points of its own for the field's response): 12 min on 4 vCPUs (Intel Xeon Platinum 8124M).", "pydefect, finite-size charge corrections, 28 runs: 2 to 3 s each on 4 vCPUs, summing to 61 s.", "Its runs, timed or not, include those on the perfect crystal, and any on an element, but not those behind its hull of competing phases."]}}